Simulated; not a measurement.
{"formula": "SrMnO(BO3)", "space_group": "Pnma", "property": "phonon spectrum", "method": {"name": "harmonic phonons by finite displacements in r²SCAN+U", "program": "The DFT code for the forces and phonopy 4.13 for the interpolation, with our own scripts for the force constants and sums", "known_error": "In our tests of r²SCAN on magnetic insulators, mostly with a U, the highest optical frequency at Γ, without any longitudinal shift, was typically 1% from the measured one and at worst 35% (17 crystals), and the entropy, which lacks the spins' part, up to 22% too low (4)."}, "notes": ["The force constants are from frozen waves at 8 distinct wavevectors, on a superlattice that is at least 11 Å across.", "The LO–TO splitting is from Born charges and ε∞ found by perturbation theory with PBEsol+U, on the crystal as relaxed in PBEsol+U, with a U of 3.9 eV on Mn, so the longitudinal modes and the highest frequency are less sure than the rest.", "The optical frequencies at Γ are without the shift of the longitudinal modes.", "The sums over the modes are given whether or not the crystal survives to each temperature, and leave out anharmonicity, thermal expansion and the spins' part.", "An instability between the calculated wavevectors could be missed, as could a weak one to a uniform strain.", "The Debye temperature is that of a Debye spectrum with the same mean frequency, and can lie far from the usual one, which rests on the sound waves.", "The dispersion's lines are in the reciprocal axes of the conventional cell, and run from Γ up to the wave that doubles the primitive cell. A point with * is interpolated, which is least sure for the lowest branches, and can make a real mode imaginary. At ζ = 0 the longitudinal modes have their shift for that direction.", "Wavevectors q are in the reciprocal axes of the conventional cell.", "The remaining notes are on the crystal's structure and ground state.", "In our tests on oxides, the gap in r²SCAN with a U missed measured ones by 0.5 eV on average, and was about as often too wide as too narrow.", "r²SCAN+U can choose the wrong magnetic order, or give one to a crystal that really has none."], "caution": "The crystal's structure or ground state is in some doubt; see the notes after the results.", "values": {"has_imaginary_modes": false, "highest_frequency_cm-1": 1316, "optical_frequencies_at_gamma_cm-1": [73, 89, 103, 106, 113, 113, 115, 121, 133, 154, 154, 159, 162, 170, 173, 177, 179, 180, 194, 199, 203, 204, 206, 218, 228, 232, 242, 253, 257, 266, 276, 278, 278, 312, 312, 320, 340, 341, 345, 347, 354, 361, 362, 376, 397, 401, 401, 438, 444, 529, 547, 569, 578, 586, 596, 611, 617, 617, 622, 626, 628, 642, 646, 656, 671, 698, 702, 762, 763, 916, 926, 929, 932, 1177, 1197, 1198, 1202, 1217, 1224, 1227, 1306], "highest_longitudinal_frequency_at_gamma_cm-1": 1313, "frequencies_at_zone_boundary_cm-1": {"q = (0, 0, 1/2)": [58, 58, 74, 74, 92, 92, 110, 110, 122, 122, 146, 146, 149, 149, 156, 156, 170, 170, 175, 175, 183, 183, 195, 195, 195, 195, 224, 224, 250, 250, 253, 253, 270, 270, 277, 277, 315, 315, 323, 323, 347, 347, 352, 352, 363, 363, 385, 385, 406, 406, 470, 470, 538, 538, 573, 573, 596, 596, 610, 610, 618, 618, 634, 634, 653, 653, 663, 663, 700, 700, 763, 763, 920, 920, 932, 932, 1184, 1184, 1212, 1212, 1213, 1213, 1316, 1316], "q = (1/2, 0, 0)": [60, 60, 77, 77, 90, 90, 120, 120, 121, 121, 138, 138, 140, 140, 151, 151, 176, 176, 187, 187, 195, 195, 203, 203, 206, 206, 224, 224, 253, 253, 256, 256, 264, 264, 273, 273, 314, 314, 330, 330, 344, 344, 358, 358, 360, 360, 382, 382, 396, 396, 462, 462, 542, 542, 576, 576, 592, 592, 609, 609, 622, 622, 633, 633, 653, 653, 655, 655, 735, 735, 746, 746, 923, 923, 929, 929, 1187, 1187, 1209, 1209, 1211, 1211, 1265, 1265], "q = (0, 1/2, 0)": [65, 65, 88, 88, 111, 111, 111, 111, 123, 123, 136, 136, 154, 154, 162, 162, 179, 179, 190, 190, 191, 191, 201, 201, 212, 212, 229, 229, 249, 249, 251, 251, 255, 255, 276, 276, 304, 304, 307, 307, 338, 338, 341, 341, 372, 372, 389, 389, 414, 414, 423, 423, 567, 567, 572, 572, 593, 593, 609, 609, 626, 626, 647, 647, 658, 658, 664, 664, 699, 699, 762, 762, 920, 920, 931, 931, 1186, 1186, 1201, 1201, 1261, 1261, 1269, 1269], "q = (1/2, 0, 1/2)": [66, 66, 90, 90, 99, 99, 113, 113, 120, 120, 133, 133, 144, 144, 169, 169, 169, 169, 182, 182, 192, 192, 192, 192, 213, 213, 237, 237, 237, 237, 253, 253, 265, 265, 271, 271, 315, 315, 326, 326, 348, 348, 354, 354, 362, 362, 389, 389, 393, 393, 459, 459, 545, 545, 582, 582, 583, 583, 606, 606, 623, 623, 644, 644, 645, 645, 655, 655, 737, 737, 741, 741, 923, 923, 928, 928, 1187, 1187, 1209, 1209, 1225, 1225, 1263, 1263], "q = (0, 1/2, 1/2)": [68, 68, 78, 78, 90, 90, 120, 120, 146, 146, 146, 146, 149, 149, 167, 167, 184, 184, 187, 187, 195, 195, 197, 197, 202, 202, 206, 206, 244, 244, 245, 245, 260, 260, 280, 280, 313, 313, 316, 316, 338, 338, 338, 338, 368, 368, 376, 376, 421, 421, 428, 428, 569, 569, 569, 569, 605, 605, 606, 606, 617, 617, 641, 641, 655, 655, 673, 673, 699, 699, 762, 762, 920, 920, 931, 931, 1192, 1192, 1210, 1210, 1214, 1214, 1299, 1299], "q = (1/2, 1/2, 1/2)": [87, 87, 87, 87, 118, 118, 118, 118, 140, 140, 140, 140, 155, 155, 155, 155, 175, 175, 175, 175, 197, 197, 197, 197, 216, 216, 216, 216, 248, 248, 248, 248, 263, 263, 263, 263, 310, 310, 310, 310, 338, 338, 338, 338, 375, 375, 375, 375, 427, 427, 427, 427, 569, 569, 569, 569, 605, 605, 605, 605, 630, 630, 630, 630, 658, 658, 658, 658, 737, 737, 737, 737, 925, 925, 925, 925, 1198, 1198, 1198, 1198, 1251, 1251, 1251, 1251], "q = (1/2, 1/2, 0)": [91, 91, 91, 91, 109, 109, 109, 109, 137, 137, 137, 137, 162, 162, 162, 162, 167, 167, 167, 167, 204, 204, 204, 204, 226, 226, 226, 226, 249, 249, 249, 249, 264, 264, 264, 264, 304, 304, 304, 304, 337, 337, 337, 337, 376, 376, 376, 376, 425, 425, 425, 425, 570, 570, 570, 570, 604, 604, 604, 604, 630, 630, 630, 630, 659, 659, 659, 659, 737, 737, 737, 737, 925, 925, 925, 925, 1202, 1202, 1202, 1202, 1246, 1246, 1246, 1246]}, "dispersion_cm-1": {"(ζ, 0, 0)": {"ζ = 0": [0, 0, 0, 73, 89, 103, 106, 113, 113, 115, 121, 133, 154, 154, 159, 162, 173, 177, 179, 180, 194, 197, 203, 204, 206, 218, 218, 232, 242, 253, 257, 258, 266, 276, 278, 280, 312, 312, 320, 341, 345, 347, 352, 354, 361, 362, 376, 397, 401, 401, 444, 467, 529, 547, 569, 578, 586, 606, 611, 617, 617, 622, 626, 628, 642, 646, 656, 682, 698, 727, 762, 763, 916, 926, 929, 933, 1177, 1197, 1198, 1202, 1217, 1224, 1238, 1306], "ζ = 1/4*": [30, 43, 75, 80, 90, 90, 102, 115, 115, 120, 122, 135, 147, 154, 154, 168, 169, 177, 180, 184, 197, 200, 200, 206, 210, 211, 215, 230, 244, 251, 258, 259, 262, 273, 274, 278, 310, 318, 319, 340, 342, 347, 353, 356, 361, 362, 377, 392, 396, 399, 452, 466, 534, 547, 571, 582, 583, 605, 606, 613, 619, 625, 625, 637, 639, 649, 656, 673, 711, 733, 755, 758, 918, 927, 928, 931, 1180, 1194, 1202, 1204, 1215, 1220, 1245, 1292], "ζ = 1/2": [60, 60, 77, 77, 90, 90, 120, 120, 121, 121, 138, 138, 140, 140, 151, 151, 176, 176, 187, 187, 195, 195, 203, 203, 206, 206, 224, 224, 253, 253, 256, 256, 264, 264, 273, 273, 314, 314, 330, 330, 344, 344, 358, 358, 360, 360, 382, 382, 396, 396, 462, 462, 542, 542, 576, 576, 592, 592, 609, 609, 622, 622, 633, 633, 653, 653, 655, 655, 735, 735, 746, 746, 923, 923, 929, 929, 1187, 1187, 1209, 1209, 1211, 1211, 1265, 1265]}, "(0, ζ, 0)": {"ζ = 0": [0, 0, 0, 73, 89, 103, 106, 113, 113, 117, 121, 154, 154, 155, 159, 170, 173, 177, 177, 179, 180, 194, 199, 203, 204, 206, 218, 228, 232, 248, 253, 257, 266, 276, 278, 278, 312, 312, 340, 341, 345, 345, 347, 354, 361, 364, 376, 397, 401, 401, 438, 444, 529, 547, 569, 578, 596, 611, 617, 617, 622, 626, 628, 642, 644, 656, 668, 671, 698, 702, 762, 763, 916, 926, 929, 932, 1177, 1198, 1202, 1217, 1224, 1227, 1279, 1306], "ζ = 1/4*": [32, 61, 80, 85, 89, 98, 109, 118, 119, 125, 128, 136, 144, 157, 169, 170, 172, 179, 185, 186, 186, 189, 196, 205, 212, 214, 216, 217, 231, 249, 259, 261, 263, 264, 280, 287, 303, 313, 317, 324, 339, 342, 343, 349, 356, 372, 390, 395, 400, 408, 429, 437, 542, 548, 579, 593, 594, 604, 611, 618, 619, 627, 635, 637, 646, 662, 665, 669, 698, 700, 762, 763, 916, 924, 930, 932, 1180, 1194, 1198, 1208, 1237, 1246, 1278, 1290], "ζ = 1/2": [65, 65, 88, 88, 111, 111, 111, 111, 123, 123, 136, 136, 154, 154, 162, 162, 179, 179, 190, 190, 191, 191, 201, 201, 212, 212, 229, 229, 249, 249, 251, 251, 255, 255, 276, 276, 304, 304, 307, 307, 338, 338, 341, 341, 372, 372, 389, 389, 414, 414, 423, 423, 567, 567, 572, 572, 593, 593, 609, 609, 626, 626, 647, 647, 658, 658, 664, 664, 699, 699, 762, 762, 920, 920, 931, 931, 1186, 1186, 1201, 1201, 1261, 1261, 1269, 1269]}, "(0, 0, ζ)": {"ζ = 0": [0, 0, 0, 73, 89, 103, 106, 113, 113, 115, 121, 133, 154, 154, 159, 162, 170, 173, 177, 180, 191, 194, 199, 203, 204, 206, 222, 228, 232, 242, 253, 257, 266, 278, 278, 293, 312, 312, 320, 340, 341, 345, 352, 354, 361, 362, 376, 397, 401, 408, 438, 490, 529, 547, 569, 578, 586, 596, 611, 617, 618, 622, 626, 642, 646, 649, 656, 671, 698, 702, 762, 763, 916, 927, 929, 932, 1177, 1197, 1198, 1202, 1217, 1227, 1306, 1313], "ζ = 1/4*": [30, 41, 64, 77, 85, 101, 101, 107, 114, 123, 130, 138, 153, 154, 156, 163, 165, 175, 175, 186, 187, 188, 193, 197, 202, 203, 222, 224, 240, 245, 253, 258, 265, 275, 276, 288, 313, 314, 319, 335, 343, 343, 351, 360, 360, 363, 379, 393, 403, 408, 450, 485, 532, 544, 570, 577, 589, 601, 606, 617, 617, 621, 625, 642, 646, 655, 656, 669, 699, 701, 763, 763, 917, 925, 931, 933, 1179, 1191, 1202, 1207, 1216, 1222, 1310, 1315], "ζ = 1/2": [58, 58, 74, 74, 92, 92, 110, 110, 122, 122, 146, 146, 149, 149, 156, 156, 170, 170, 175, 175, 183, 183, 195, 195, 195, 195, 224, 224, 250, 250, 253, 253, 270, 270, 277, 277, 315, 315, 323, 323, 347, 347, 352, 352, 363, 363, 385, 385, 406, 406, 470, 470, 538, 538, 573, 573, 596, 596, 610, 610, 618, 618, 634, 634, 653, 653, 663, 663, 700, 700, 763, 763, 920, 920, 932, 932, 1184, 1184, 1212, 1212, 1213, 1213, 1316, 1316]}}, "density_of_states": {"bin_width_cm-1": 100, "percent_of_modes": [6, 21, 15, 15, 4, 6, 13, 5, 0, 5, 0, 2, 7, 0]}, "mean_frequency_cm-1": 457, "mean_frequency_by_element_cm-1": {"Sr": 143, "Mn": 280, "B": 876, "O": 475}, "debye_temperature_of_the_mean_frequency_K": 877, "widest_gap_cm-1": 244, "branch_groups": [{"branches": 52, "range_cm-1": [0, 490], "kinetic_energy_percent": {"O": 52, "Sr": 23, "Mn": 20}}, {"branches": 16, "range_cm-1": [529, 682], "kinetic_energy_percent": {"O": 87}}, {"branches": 4, "range_cm-1": [698, 763], "kinetic_energy_percent": {"B": 77, "O": 23}}, {"branches": 4, "range_cm-1": [916, 933], "kinetic_energy_percent": {"O": 99}}, {"branches": 8, "range_cm-1": [1177, 1316], "kinetic_energy_percent": {"B": 74, "O": 26}}], "zero_point_energy_meV_per_atom": 85.0, "vibrational_free_energy_meV_per_atom": {"50 K": 85, "100 K": 84, "200 K": 75, "298 K": 60, "600 K": -18, "1000 K": -174}, "vibrational_entropy_J_per_K_mol_atoms": {"50 K": 1.1, "100 K": 4.4, "200 K": 11.5, "298 K": 17.6, "600 K": 31.4, "1000 K": 43.1}, "isochoric_heat_capacity_J_per_K_mol_atoms": {"50 K": 2.6, "100 K": 7.3, "200 K": 13.5, "298 K": 17.1, "600 K": 21.9, "1000 K": 23.7}, "isochoric_specific_heat_at_298_K_J_per_g_K": 0.549, "mean_on_site_force_constant_N_per_m": {"Sr": 127, "Mn": 345, "B": 582, "O": 285}, "rms_displacement_along_one_axis_at_298_K_Å": {"Sr": 0.083, "Mn": 0.072, "B": 0.075, "O": 0.087}, "rms_displacement_along_one_axis_at_0_K_Å": {"Sr": 0.04, "Mn": 0.04, "B": 0.053, "O": 0.057}, "rms_displacement_by_axis_at_298_K_Å": {"Sr": {"a": 0.078, "b": 0.097, "c": 0.071}, "Mn": {"a": 0.083, "b": 0.066, "c": 0.067}, "B": {"a": 0.08, "b": 0.076, "c": 0.07}, "O": {"a": 0.101, "b": 0.082, "c": 0.077}}}, "structure": {"cell": {"a": 6.152, "b": 5.986, "c": 8.987}, "sites": [["Sr", "4c", 0.0143, 0.25, 0.3521], ["Mn", "4a", 0, 0, 0], ["B", "4c", 0.1936, 0.25, 0.7427], ["O", "4c", 0.1259, 0.25, 0.0889], ["O", "4c", 0.2323, 0.25, 0.5915], ["O", "8d", 0.1725, 0.0478, 0.8168]], "relaxed_in": "r²SCAN+U (U = 1.7 eV on Mn)", "starting_structure": "a calculated one from the Open Quantum Materials Database"}, "ground_state": {"method": "r²SCAN+U", "program": "dft", "energy_above_hull_meV_per_atom": 0, "magnetic_order": "ferromagnetic", "kind_of_order_is_decided_in_this_method": false}, "notes_on_the_results": {"notes": ["The zone's boundary is listed only where a wave doubles the cell. The softest mode there has 47% of its kinetic energy on Sr, 27% on O and 22% on Mn, and moves the atoms mostly along a.", "The forces are those of its calculated ferromagnetic order at 0 K.", "The remaining notes are on the crystal's structure and ground state.", "The magnetic order is undecided, since the lowest states are too close to rank with confidence.", "The gap depends on the order: in r²SCAN+U and on the same k-points, another state, with opposed spins and no net moment, has a gap that is 0.18 eV wider."]}, "run_times": {"this_property": ["r²SCAN+U single point, 113 runs (spin-polarised): from 27 s (28 atoms, 96 k-points) to 2.0 min (56 atoms, 48 k-points) on 16 vCPUs (AMD EPYC), summing to 2.5 h.", "PBEsol+U single point, 2 runs (28 atoms, 36 k-points, spin-polarised): 17 to 32 s each on 4 vCPUs (AMD EPYC).", "PBEsol+U single point (28 atoms, 120 k-points, spin-polarised): 16 s on 16 vCPUs (AMD EPYC).", "PBEsol+U search for the lowest filling of the orbitals (28 atoms, 8 k-points, spin-polarised, light settings): 10 s on 4 vCPUs (AMD EPYC).", "PBEsol+U relaxation (28 atoms, 36 k-points, spin-polarised, 6 steps): 15 s on 16 vCPUs (AMD EPYC).", "PBEsol+U single point with band energies, 3 runs (28 atoms, 120 k-points, spin-polarised): from 17 s (bands at 7 k-points) to 32 s (bands at 67 k-points) on 16 vCPUs (AMD EPYC), summing to 71 s.", "PBEsol+U DFPT permittivity and Born charges with their ground state (28 atoms, 75 k-points, further k-points of its own for the field's response, spin-polarised): 71 s on 16 vCPUs (AMD EPYC).", "phonopy, phonon spectrum and thermal properties from given force constants (28 atoms): 6 s on 4 vCPUs (AMD EPYC).", "phonopy, phonon density of states from given force constants (28 atoms): 3 s on 4 vCPUs (AMD EPYC).", "phonopy, phonon dispersion from given force constants (28 atoms): 3 s on 4 vCPUs (AMD EPYC).", "Together these used 41 vCPU-hours."]}}